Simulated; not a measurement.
{"formula": "Ca2PtSn2", "space_group": "C2/m", "property": "plasma frequency and Fermi velocity", "method": {"name": "r²SCAN", "program": "The DFT code and BoltzTraP2 26.3.1", "known_error": "In our tests on 28 metals, its plasma frequencies missed the measured ones by 13% in the median and were mostly too high, most of all in the magnets Fe and FeSn, at 1.7 and 2.6 times the measured."}, "notes": ["BoltzTraP2 interpolated the bands from 642 irreducible k-points. The sums over the Fermi surface are at 300 K, without spin–orbit coupling. The plasma frequency is Drude's, unscreened. All electrons are taken to have one mean free path λ, which isn't calculated. Correlations that make electrons heavier are left out."], "values": {"plasma_frequency_eV": 3.32, "rms_fermi_velocity_1e5_m_per_s": 5.6, "resistivity_times_mean_free_path_1e-16_ohm_m2": 27.0, "lowest_plasma_frequency_eV": 2.03, "highest_plasma_frequency_eV": 4.47, "resistivity_times_mean_free_path_along_best_axis_1e-16_ohm_m2": 15.4, "resistivity_times_mean_free_path_along_worst_axis_1e-16_ohm_m2": 62.6}, "structure": {"cell": {"a": 11.127, "b": 4.611, "c": 11.156, "beta": 116.78}, "sites": [["Ca", "4i", 0.0021, 0, 0.3294], ["Ca", "4i", 0.1856, 0, 0.1161], ["Pt", "4i", 0.2789, 0, 0.661], ["Sn", "4i", 0.3439, 0, 0.4448], ["Sn", "4i", 0.4772, 0, 0.1184]], "relaxed_in": "r²SCAN", "starting_structure": "a calculated one from the Open Quantum Materials Database"}, "ground_state": {"method": "r²SCAN", "program": "dft", "energy_above_hull_meV_per_atom": 8, "magnetic_order": "none"}, "notes_on_the_results": {"notes": ["The plasma frequency is 4.47 eV along b, 3.00 at 14° from the normal to the bc plane and 2.03 at 14° from c, with a root mean square of 3.32. On their own k-mesh, these sums have 0.34 states per eV and atom at the Fermi level.", "The resistivity times λ is 15.4 × 10⁻¹⁶ Ω m² along b, 32.8 at 17° from the normal to the bc plane and 62.6 at 17° from c, with a harmonic mean of 27.0."]}, "run_times": {"this_property": ["r²SCAN single point with band energies, 5 runs (10 atoms, 200 k-points): from 7 s (bands at 86 k-points) to 28 s (bands at 642 k-points) on 16 vCPUs (AMD EPYC), summing to 1.7 min.", "BoltzTraP2, band interpolation and Boltzmann transport, 3 runs (10 atoms): from 4 s (5 bands, 86 irreducible k-points) to 5 s (6 bands, 642 irreducible k-points) on 4 vCPUs (AMD EPYC), summing to 13 s.", "Together these used 29 vCPU-minutes."]}}